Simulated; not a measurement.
{"formula": "Sc2CS", "space_group": "P6_3/mmc", "property": "optical response and colour of a metal", "method": {"name": "r²SCAN", "program": "dft", "known_error": "In our tests on 21 metals, its reflectance near 633 nm missed the measured one by 4 percentage points in the median, but by 19 to 28 in copper, TiN and AuAl₂, and in an earlier test by 38 in VN."}, "notes": ["The spectrum is that of independent particles, without local fields or spin–orbit coupling. The free electrons' damping isn't calculated, but taken as 0.1 eV. The transitions between bands are smeared by 0.1 eV, and their lifetimes, which would smooth peaks and dips, are left out.", "A reflectance is a flat surface's at normal incidence, and the colour is that of its mirror reflection in daylight. They and ε are means over polarisations. The film is free-standing and has that mean ε, and the sunlight is AM1.5G. The sphere is far smaller than the wavelength, and a value for a range is a mean over photon energy."], "caution": "Some of these results are doubtful; see the notes after them.", "structure": {"cell": {"a": 3.448, "c": 11.925}, "sites": [["Sc", "4f", "1/3", "2/3", 0.6024], ["C", "2a", 0, 0, 0], ["S", "2c", "1/3", "2/3", 0.25]], "relaxed_in": "r²SCAN", "starting_structure": "a calculated one from the Open Quantum Materials Database"}, "values": {"unscreened_plasma_energy_of_free_electrons_eV": null, "polarisation_of_plasmon_and_onset": "none, as they are those of the mean ε", "lowest_plasmon_eV": null, "interband_onset_eV": 0.76, "reflectance_percent": {"450 nm": 37, "550 nm": 39, "633 nm": 39, "650 nm": 39}, "permittivity_at_633_nm": {"ε1": 13, "ε2": 8.6}, "interband_ε2": {"0.5 eV": 0.0, "0.75 eV": 0.77, "1 eV": 5.5, "1.25 eV": 5.7, "1.5 eV": 5.9, "2 eV": 8.7, "3 eV": 7.6, "5 eV": 7.8}, "colour_CIELAB": {"L*": 69, "a*": -3, "b*": 3, "C*": 4}, "sunlight_absorbed_by_an_opaque_piece_percent": 63, "daylight_through_a_10_nm_film_percent": 35, "width_of_hyperbolic_range_eV": 0.0, "absorption_of_a_small_sphere_in_water_um2_per_um3": {"400 to 700 nm": 12, "700 to 1350 nm": 2.3}, "mean_interband_ε2_from_800_to_2500_nm": 3.8}, "ground_state": {"method": "r²SCAN", "program": "dft", "energy_above_hull_meV_per_atom": 7, "magnetic_order": "none"}, "notes_on_the_results": {"notes": ["In this method it is a semimetal, whose few free carriers depend on how the Fermi level is smeared. Their plasma energy comes out about 0.3 eV (0.3 across c and 0.2 along c), which is too rough to count as a value, and the plasmon gets none either.", "Up to 8 eV, the mean ε₂ of the transitions between bands has local peaks of 14 at 2.5 eV, 10 at 5.8 eV and 8.0 at 7.0 eV. It first reaches 1 at 0.76 eV.", "The absorption of a small sphere of it in water has no strong, clear peak between 0.5 and 5 eV, but rises to 35 μm² per μm³ by 5 eV. The sphere's plasmon needs ε₁ near −3.5 and a small ε₂.", "From 5.86 eV to 6.25 eV, ε₁ is negative for one polarisation and positive for another, and that is the widest of several such stretches. But to count as hyperbolic it has to be larger in size than ε₂ in both, and no such range is 0.05 eV wide. Within that stretch it comes nearest at 6.08 eV, where ε is −1.6 + 7.1i across c and 1.6 + 7.3i along c.", "The remaining notes are on the crystal's structure and ground state.", "The crystal lies 7 meV per atom above another structure of this formula, one from Alexandria in space group R-3m.", "The ground state's bands, in r²SCAN, touch or overlap only slightly, and that functional can close a real gap."]}, "run_times": {"this_property": ["r²SCAN single point with independent-particle optics (8 atoms, 676 k-points, 90 bands, k·p interpolation between the k-points): 46 s on 4 vCPUs (AMD EPYC)."]}}